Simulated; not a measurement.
{"formula": "Sr2HoCu2GaO7", "space_group": "Ima2", "property": "relaxed structure and formation energy", "method": {"name": "r²SCAN", "program": "our DFT code", "known_error": "On compounds of trivalent lanthanides with 4f in the core in our tests, it missed measured volumes by 1.5% and five formation enthalpies by 0.1 eV per atom on average. Its competing phases and elements may have used any of our builds. Put on one zero, their energies agreed within 0.13 meV per atom in nine of ten, but about one magnetic run in fifty ended in another state."}, "notes": ["A learned potential took the relaxation's first steps, and DFT finished it. No distortion of lower symmetry was looked for, except any that an order of spins or orbitals brings, so the crystal may be unstable against one.", "The hull is built from a list of measured and predicted phases of these elements, in the same method. Most of those were relaxed by a learned potential and then loosely by DFT, which in a few left the potential's cell as it was.", "A label such as O1 counts that element's sites, in the structure's order.", "Our list of phases has no other structure of this formula, so none was compared.", "Ho is calculated as trivalent, with its 4f electrons held in the core, so their moment and levels are left out. Its PAW file is pslibrary's, regenerated with an added f projector that was set by agreement with VASP.", "Holding 4f in the core leaves false steps in formation energy from one lanthanide to the next. In our tests against measurement, and relative to La₂O₃, the sesquioxides in plain r²SCAN are bound too weakly by 0.4 eV for each Pr, 0.25 for Nd and 0.1 for Sm, and too strongly by up to 0.1 for Tb to Er and 0.2 for Tm. Gd's and Lu's, with 4f in the valence, are 0.15 and 0.2 too weak on that scale. The steps are smaller in alloys. The energy above the hull mostly cancels these steps. A frozen 4f shell overstates the lanthanides' contraction. In our r²SCAN tests against measured cells, insulators' volumes were typically 2% too large with Pr or Nd and 1 to 2% too small with Dy to Tm, against 0.5% too large with Y, La or Lu.", "r²SCAN can choose the wrong magnetic order, or give one to a crystal that really has none."], "caution": "Some of these results are doubtful; see the notes after them.", "structure": {"cell": {"a": 22.885, "b": 5.448, "c": 5.358}, "sites": [["Sr", "8c", 0.1506, 0.0148, 0], ["Ho", "4a", 0, 0, 0.0023], ["Cu", "8c", 0.0703, 0.5007, 0.003], ["Ga", "4b", 0.25, 0.5699, 0.9594], ["O", "4b", 0.25, 0.6156, 0.6082], ["O", "8c", 0.0613, 0.2442, 0.2474], ["O", "8c", 0.0635, 0.7553, 0.7585], ["O", "8c", 0.1758, 0.0405, 0.5235]], "relaxed_in": "r²SCAN", "before_relaxation": {"source": "a calculated one from the Materials Project", "space_group": "Ima2", "cell": {"a": 23.169, "b": 5.509, "c": 5.41}, "sites": [["Sr", "8c", 0.1511, 0.0163, 0], ["Ho", "4a", 0, 0, 0.0013], ["Cu", "8c", 0.0711, 0.5007, 0.0018], ["Ga", "4b", 0.25, 0.5691, 0.9635], ["O", "4b", 0.25, 0.6148, 0.6108], ["O", "8c", 0.0607, 0.2487, 0.2506], ["O", "8c", 0.0634, 0.7498, 0.7516], ["O", "8c", 0.1764, 0.0439, 0.5292]]}}, "values": {"formation_energy_eV_per_atom": -2.38, "energy_above_hull_meV_per_atom": 0, "band_gap_eV": 0.48, "gap_is_direct": false, "least_direct_gap_eV": 1.25, "density_g_per_cm3": 6.45, "volume_Å3_per_atom": 12.85, "magnetic_order_without_4f_moments": "antiferromagnetic", "kind_of_order_is_decided_in_this_method": true, "net_moment_without_4f_moments_μB_per_formula_unit": 0.0, "dimensions_of_bonding": 3, "is_polar": true, "nearest_neighbours_Å": {"Ga–O": 1.83, "Cu–O": 1.91, "Ho–O": 2.34, "Sr–O": 2.45}, "neighbours": {"Sr": "9 O at 2.45 to 3.08 Å", "Ho": "8 O at 2.34 to 2.44 Å [HoO₈ cube]", "Cu": "5 O (4 at 1.91 to 1.93 and 1 at 2.43 Å) [CuO₅ square pyramid]", "Ga": "4 O (2 at 1.83, 1 at 1.89 and 1 at 1.90 Å) [GaO₄, with angles of 103, 107 and 136°]", "O1": "2 Ga at 1.89 and 1.90 Å (123° apart) and 2 Sr at 2.45 Å", "O2 and O3": "2 Cu at 1.91 to 1.93 Å (167 to 170° apart), 2 Ho at 2.34 to 2.44 Å and 2 Sr at 2.74 to 2.84 Å", "O4": "1 Ga at 1.83 Å, 1 Cu at 2.43 Å and 4 Sr at 2.49 to 3.08 Å"}, "shortest_distances_of_other_pairs_Å": {"Ho–Cu": 3.12, "Cu–Cu": 3.22, "Sr–Cu": 3.22, "Ga–Ga": 3.32, "Sr–Ga": 3.33, "Sr–Ho": 3.45, "Sr–Sr": 3.71, "Ho–Ho": 3.82}, "lowest_mixture_of_other_formulas": [{"formula": "SrCuO2", "space_group": "Cmcm", "share_of_atoms": 0.385, "formation_energy_eV_per_atom": -1.941, "structure_is_from": "the Materials Project"}, {"formula": "Sr3Ga4O9", "space_group": "P-1", "share_of_atoms": 0.308, "formation_energy_eV_per_atom": -2.548, "structure_is_from": "the Materials Project"}, {"formula": "Ho2O3", "space_group": "Ia-3", "share_of_atoms": 0.192, "formation_energy_eV_per_atom": -3.946, "structure_is_from": "the Materials Project"}, {"formula": "CuO", "space_group": "C2/c", "share_of_atoms": 0.115, "formation_energy_eV_per_atom": -0.771, "structure_is_from": "the Materials Project"}], "energy_above_that_mixture_meV_per_atom": -2}, "notes_on_the_results": {"notes": ["Through its 9 O, Sr shares faces with 4 Sr, 1 Ho and 4 Cu, edges with 2 Ga, and corners with 5 Sr, 4 Ho and 2 Ga. Through its 8 O, Ho shares faces with 2 Sr, edges with 4 Ho and 8 Cu, and corners with 8 Sr. Through its 5 O, Cu shares faces with 4 Sr, edges with 4 Ho, and corners with 4 Cu (Cu–O–Cu 167 to 170°) and 1 Ga. Through its 4 O, Ga shares edges with 4 Sr, and corners with 4 Sr, 2 Cu and 2 Ga (Ga–O–Ga 123°).", "The formation energy is relative to fcc Sr (ferromagnetic in r²SCAN, unlike the real metal; the moments lower that metal by about 8 meV per Sr atom), hcp Ho (taken without spin, though weak 5d moments would lower that metal by about 20 meV per atom in r²SCAN with 4f frozen), fcc Cu, α-Ga and O₂ molecules.", "The relaxed crystal is itself among the listed phases, one from the Materials Project, and the Materials Project or the COD lists a sample in its space group.", "The band gap is indirect, from the zone-boundary point k = (0.5, 0.5, 0) to the zone-boundary point k = (0, 0.5, 0.5). The least direct gap lies at the zone-boundary point k = (0, 0.5, 0.5). Here k is in the reciprocal axes of the conventional cell.", "Without a U, the gap in r²SCAN of a compound with moments on an open d shell can be several times too narrow."]}, "run_times": {"relaxation_and_ground_state": ["The learned potential PET-OMat, first guess at the structure, which DFT may not use (26 atoms): 10 s on 4 vCPUs (AMD EPYC).", "Our DFT code, r²SCAN single point, 4 runs (26 atoms): from 33 s (72 k-points, light settings) to 61 s (25 k-points, spin-polarised) on 4 vCPUs (AMD EPYC), summing to 3.3 min.", "Our DFT code, r²SCAN single point, 15 runs (spin-polarised): from 21 s (26 atoms, 72 k-points, light settings) to 95 s (26 atoms, 243 k-points) on 16 vCPUs (AMD EPYC), summing to 14 min.", "Our DFT code, r²SCAN relaxation, 4 runs (26 atoms, spin-polarised): from 70 s (64 k-points, 8 steps) to 1.8 min (147 k-points, 8 steps) on 16 vCPUs (AMD EPYC), summing to 6.0 min.", "Our DFT code, r²SCAN single point (26 atoms, 72 k-points, spin-polarised, light settings): 6.0 min on 16 vCPUs (AMD EPYC).", "Our DFT code, r²SCAN single point with band energies, 6 runs (26 atoms, 147 k-points, spin-polarised): from 62 s (bands at 15 k-points) to 4.0 min (bands at 155 k-points) on 16 vCPUs (AMD EPYC), summing to 10 min.", "Together these used 9.9 vCPU-hours."]}}